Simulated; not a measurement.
{"formula": "FeAl", "space_group": "P4/mmm", "property": "shifts of the vibrations at Γ with pressure", "method": {"name": "harmonic modes at Γ, from force constants by displacements in r²SCAN, in cells with 2% less and more volume, with the shape and atoms relaxed, in the same magnetic order", "program": "The DFT code, with our own scripts for the modes and their slopes", "known_error": "In our only test on a metal, Sb, the slope was nearly twice the measured one, while in 14 insulators without moments, half of 62 measured slopes, all under 10 cm⁻¹ per GPa, were met within 0.4."}, "notes": ["A Grüneisen parameter is −d ln ν/d ln V, and a slope is that times the frequency over the bulk modulus, both at zero pressure and 0 K.", "In our tests, two codes' Grüneisen parameters differed by up to 0.15 for lines above 170 cm⁻¹, and mostly by up to 0.4 for those from 90 to 150, and none under 90 was compared.", "The k-points can move a metal's low modes far: in our tests a denser mesh raised one by half in one metal, and made a large imaginary one real in another.", "The remaining notes are on the crystal's structure and ground state.", "A real form can lie above another if it is made at high pressure or temperature. DFT can also misrank two forms, as r²SCAN puts rutile above anatase, and hcp Co above bcc.", "r²SCAN puts the magnetic metals Cr, Fe and Co too low in energy beside many of their compounds, so one that has been made can seem unstable, most of all where that element is among its competing phases.", "r²SCAN can give a metal moments that are too large, or that the real one lacks, and can choose the wrong order."], "caution": "Some of these results are doubtful; see the notes after them.", "structure": {"cell": {"a": 3.052, "c": 2.711}, "sites": [["Fe", "1a", 0, 0, 0], ["Al", "1d", 0.5, 0.5, 0.5]], "relaxed_in": "r²SCAN", "starting_structure": "a measured one from the Crystallography Open Database"}, "values": {"highest_mode_slope_cm-1_per_GPa": 4.8, "highest_mode_gruneisen_parameter": 1.44, "least_gruneisen_parameter_of_modes_from_50_cm-1": 1.44, "modes": [{"frequency_cm-1": 310, "symmetry": "A2u", "allowed_in": "infrared", "gruneisen_parameter": 1.58, "slope_cm-1_per_GPa": 4.7, "kinetic_energy_and_motion": "Al 67%, Fe 33%"}, {"frequency_cm-1": 342, "symmetry": "Eu", "allowed_in": "infrared", "gruneisen_parameter": 1.44, "slope_cm-1_per_GPa": 4.8, "kinetic_energy_and_motion": "Al 67%, Fe 33%"}], "bulk_modulus_GPa": 103, "percent_change_of_axes_for_1_percent_of_volume": {"a": 0.45, "c": 0.1}}, "measured": ["Measured on FeAl (B2, Pm-3m): bulk modulus 152 GPa.", "Measured on FeAl (B2, Pm-3m): bulk modulus 150 GPa."], "ground_state": {"method": "r²SCAN", "program": "dft", "energy_above_hull_meV_per_atom": 45, "magnetic_order": "antiferromagnetic"}, "notes_on_the_results": {"notes": ["If it's really a metal, free electrons largely hide the infrared lines.", "A separate calculation of its harmonic spectrum, by frozen waves, found no imaginary mode at its own wavevectors.", "The remaining notes are on the crystal's structure and ground state.", "The crystal's relaxation began in space group Pm-3m with 2 atoms in the primitive cell, and didn't keep that symmetry.", "Another structure of this formula, one built by analogy with a form of FeGa, in space group R-3m, lies 34 meV per atom below the crystal."]}, "run_times": {"this_property": ["r²SCAN relaxation in a fixed cell, 5 runs (4 atoms, 4,056 k-points, spin-polarised, 1 step): 11 to 14 s each on 16 vCPUs (AMD EPYC), summing to 60 s.", "r²SCAN finite-difference Γ-point phonons with their ground state, 3 runs (4 atoms, 3,872 k-points, spin-polarised): 51 s to 2.3 min each on 16 vCPUs, summing to 5.4 min.", "Together these used 1.7 vCPU-hours."]}}